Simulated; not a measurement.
{"formula": "Mg13Al14", "space_group": "Im-3m", "property": "phonon-limited electrical resistivity", "method": {"name": "An attempt at harmonic phonons and their coupling to the electrons by linear response in r²SCAN, without spin–orbit coupling", "program": "dft", "known_error": "In our tests, several metals that have been made had an imaginary phonon in PBEsol, and of the 48 that didn't, three had one in r²SCAN."}, "notes": ["The remaining notes are on the crystal's structure and ground state.", "A real form can lie above another if it is made at high pressure or temperature. DFT can also misrank two forms, as r²SCAN puts rutile above anatase, and hcp Co above bcc."], "caution": "The crystal's structure or ground state is in some doubt; see the notes after the results.", "structure": {"cell": {"a": 10.09}, "sites": [["Mg", "2a", 0, 0, 0], ["Mg", "24h", 0, 0.3425, 0.3425], ["Al", "12e", 0.3037, 0, 0], ["Al", "16f", 0.1709, 0.1709, 0.1709]], "relaxed_in": "r²SCAN", "starting_structure": "a calculated one from the Materials Project"}, "values": {"resistivity_300K_microohm_cm": null}, "ground_state": {"method": "r²SCAN", "program": "dft", "energy_above_hull_meV_per_atom": 101, "magnetic_order": "none"}, "notes_on_the_results": {"notes": ["No value is given. In r²SCAN it has an imaginary harmonic phonon, of 10.0i meV at Γ. The crystal may distort, or be held by its atoms' own motion, or the functional may be wrong. Over the three modes of that frequency, Al has 71% of the atoms' mean square displacement and Mg 29%. Of the mean square motion between Al and its nearest neighbours (Mg and Al), nearly all is across the bonds.", "The remaining notes are on the crystal's structure and ground state.", "Another structure of this formula, one built by analogy with a form of Ca₁₃Al₁₄, in space group C2/m, lies 46 meV per atom below the crystal."]}, "run_times": {"this_property": ["r²SCAN single point (27 atoms, 3×3×3 k-mesh): 7 s on 4 vCPUs (AMD EPYC).", "r²SCAN single point (27 atoms, 6×6×6 k-mesh): 8 s on 16 vCPUs (AMD EPYC).", "r²SCAN relaxation, 2 runs (27 atoms, 4 steps): 8 s (5×5×5 k-mesh) and 12 s (6×6×6 k-mesh) on 16 vCPUs (AMD EPYC).", "r²SCAN DFPT electron–phonon coupling with its ground state, Boltzmann resistivity and Eliashberg equations, stopped early after an imaginary phonon (27 atoms, 4×4×4 k-mesh, 2×2×2 q-mesh): 97 s on 60 vCPUs (AMD EPYC).", "Together these used 1.7 vCPU-hours."]}}